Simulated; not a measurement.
{"film": "Ir", "face": "Ir(111)", "precursor": "Ir(EtCp)(cod)", "co_reactants": ["NH3"], "abbreviations": {"EtCpH": "1-ethylcyclopentadiene, C7H10", "EtCp": "ethylcyclopentadienyl, C7H9", "cod": "1,5-cyclooctadiene, C8H12"}, "about": "A calculated cycle of thermal atomic layer deposition (ALD), in growth on one face of the film itself, so it says nothing of nucleation on another material. Its values are calculated, and use a measurement only where they say so. The precursor and the process may never have been tried, and volatility wasn't calculated. * marks an adsorbed species, (g) a gas and (s) a solid. Formulas show which atoms are joined, and no multiple bonds.", "caveat": "In rev-vdW-DF2's tests of this slab with Cl, CO and an adatom, a finer k-mesh than the energies' moved an energy of adsorption by up to 0.02 eV (1.0%), a wider cell (where the site was the same) by 0.05 eV (2.3%), and more held layers by 0.06 eV (2.9%), where the percentages are of those energies' mean size.", "series": ["Thermal ALD on Ir(111) with NH3, in which the metal's precursor changes", "Thermal ALD on Ir(111) from Ir(EtCp)(cod), in which the co-reactant changes", "Thermal ALD from Ir(EtCp)(cod) and NH3, in which the film or its face changes"], "conditions": "Ir(EtCp)(cod) at 10 Pa for 2 s, then NH3 at 100 Pa for 10 s, each followed by 5 s in vacuum.", "method": {"slab": "The slab was cut from the crystal at rev-vdW-DF2's lattice (a = 3.859 Å), and is 11.1 Å thick, with its lowest 67% of atoms held.", "dft": "Plane-wave PAW DFT in our DFT code. Each adsorbed fragment and each step was calculated alone on a slab about 11 to 14 Å wide. Learned potentials proposed poses and paths, and rev-vdW-DF2 gave the structures and the adsorbates' harmonic vibrations. r²SCAN+rVV10, optB88-vdW and RPBE are single points on those. optB88-vdW is close kin to rev-vdW-DF2, so their agreement shows little. RPBE has no dispersion, and can leave a molecule unbound on those structures, which acts as a false barrier to its landing, so its kinetics means little for bulky precursors.", "network": "The steps were listed by rule: the loss of each ligand, the scissions of small fragments, chosen transfers of H and of ligands, and the ways to volatile products. A step outside that list may be faster. A metal complex or silane that any of our cycles doses is taken only in the pose in which it lands, even where a step makes it on the face. Some have a form that is lower by 0.2 to about 2 eV, so such a step can be far too slow. A larger ligand breaks down only by the one or two routes that a rough search with the learned potential PET-MAD found easiest, and takes H in one order. That choice matters: for one Ru precursor, adding other cycles' carbon fragments cut the growth 7 to 600 times, and the precursor's own deposition thousands of times.", "rates": "Harmonic transition-state theory, on the adsorbates' own modes less a saddle's lowest, with those under 50 cm⁻¹ raised to that, and ideal gases with their full entropy. There's no tunnelling, and equivalent paths count once. Diffusion and a molecule's landing in its adsorbed state are assumed to have no barrier. An atom joins or leaves a solid, with no barrier, as a bare adatom. On a flat face a lone one usually lies well above the solid, so the last ligand may leave more easily at a real step or island. A metal atom can also do so with one of the face's O, as at a kink, and in a further run with one halogen. Either can give etching, which may or may not be real. Where DFT's layers of a compound film's own elements, or of Al or Zn, gather into islands, atoms also pass straight between those and the solids, which can speed etching as well as growth, though a step's values are a lone adatom's. Other atoms first have to leave theirs.", "simulation": "Our own mean-field rate equations, with 15 sites a nm² and nothing fitted to measurements, ran from the clean face for up to 100 cycles. Residues can go on building up for thousands, so even a growth that isn't marked as still changing may later fall, or stop. By-products never return, one with a metal, Si or B but no C or H leaves no faster than its vapour pressure in that functional allows (where it isn't also a reactant, and the calculated solids and 100 Pa of O2 can make it up; RPBE's is often many powers of ten above the others', and can give false etching), and the face keeps its structure. In a cycle, residues stay on top and block the face, and a solid that their chemical potentials favour is only noted. The precursor was also run by itself, on the steps that all its cycles on this face share, and once more with its metal's carbides, nitrides, oxides and phosphides free to grow and one atomic layer of the film within reach. Any carbon of its own can also become graphite, with no barrier, in a third such run, and in no other. In those three its own O, and its N except on a nitride, are crowded as its other fragments are. No other solid has a surface of its own, so the model can miss the growth of an oxide that ends a real window. The cycles ended sooner only where they repeated exactly, or were very slow to integrate. Any others are marked as still changing if their deposit varied by over 5% plus 0.005 atoms a nm² in the last 30, unless they swing. A swing's mean can depend on the time steps. Bare foreign adatoms that are under 1e-20 a site name no solid, unless the face also holds islands of them, or bare carbon chains.", "crowding": "A fragment's binding weakens as in DFT's layers of it, or of one with the same two or more atoms other than H, and steeply beyond the densest, which a small cell can make too sharp for a large ligand. Any other, and NH3, is raised by the layer's spreading pressure times its van der Waals footprint, and if it's volatile by at most its binding. Any attraction in DFT's layers is left out, unless single atoms gather into islands. A gas with a calculated vapour pressure counts as volatile above 1e-4 Pa, a sharp switch that can itself start or stop the growth. Only this cycle's own layers lend their curves, so another cycle on this face may crowd the same fragment differently. A molecule that may lie on top of the layer takes almost no room, so one that evaporates slowly can pile up past a layer. A metal complex's saddle is raised as its reactants are, and any other by the mean of its two sides. There are no hydrogen bonds between unlike species, so NH3 and H2O are hindered too much. In 5678 of our rev-vdW-DF2 calculations of a fragment or a saddle in a layer of another, made after this rule was chosen, the mean rise was 0.52 eV, and 0.80 eV by this rule, whose mean error was 0.50 eV (77% of the rises' mean size). 40% of those layers were of O, CO, Cl or F, and 75% on pure metals. A full layer can jam, since a step's products need their whole size in it, which can give a false lack of growth. Growth can be very sensitive to those sizes: making one residue 7% smaller cut one cycle's a hundredfold, and giving fragments that differ only in H their own sizes, in place of one, moved some onsets by over 200 K, in several functionals alike. The model also assumes that H crowds only H, that bare metal atoms crowd only each other, that a co-reactant's own O, N, halogen, Si, B, Al or Zn species crowd only each other (but for O beside a halide or oxide precursor), and that all the rest crowd each other. In DFT's layers those groups do crowd each other. The assumption stands in for a real layer's defects and for reactions on top of it, so the groups' amounts can add up to more than a real face holds. One further run has a single group. Where a layer was calculated in two cells, and its lone fragment binds more strongly in the wider one than in the narrower, that gain is left out, as is any smaller repulsion."}, "checks_against_measurements": ["This model missed our pass mark against published processes (70% of each outcome right, and temperatures within 50 K, better than guessing their median and 75% in order). So did an earlier version, whose cases guided its changes. It ran at its own doses, on flat faces, and is fitted to no case, but wasn't built blind to any. Growth counted, self-limited or not, at any temperature that the paper tried, unless one foreign solid stayed favoured. The figures are rev-vdW-DF2's. Its new cases are too few for a pass. Of 6 processes that grew the metal, it grew it in 3, but all of those are just old cases with one more dose. In 6 that grew an oxide or a nitride, it grew no metal, but nothing else either. For 7 precursors, its temperatures of decomposition were a mean 219 K from the published ones (42% of the absolute temperature; +162 K with its sign), or 120 K (23%; +40 K) if their carbon can become graphite, against 85 K for guessing their median. Many of the published ones are only upper bounds, and one is disputed. On the old cases, which are no test of the changes, it grew the metal in 19 of the 24 that did (RPBE in 4, and rev-vdW-DF2 in 2 if every adsorbate crowds every other), and wrongly in 3 of the 11 that didn't. It was off by 78 K (16%; +58 K) in 18 lowest reported temperatures of growth, against 47 K for guessing, and by 267 K (50%; +255 K) in 8 of decomposition, or 126 K (24%; +37 K) with graphite, against 86 K. Temperatures outside 50 to 650 °C count as those ends, and without graphite 9 of the 15 precursors didn't decompose below 650 °C. Most of the processes that grew the metal burn the ligands of Ru, Rh or Ir, and none confirms the model's growth from a chloride, or of a silicide or an aluminide.", "Against the tabulated enthalpies of 26 whole reactions of 12 precursors (halides, carbonyls and RuO₄), for each molecule of precursor, the mean absolute error was 1.57 eV (47% of the mean size) in rev-vdW-DF2, 1.59 (47%) in r²SCAN+rVV10, 1.94 (57%) in optB88-vdW and 1.76 (52%) in RPBE. Every one was too far uphill in every method, so the methods' spread doesn't show this error. VASP repeated three of them in all but RPBE, and was a further 0.05 to 0.36 eV uphill (2% to 13% of the error). In rev-vdW-DF2, 93 differences between them of over 0.3 eV (5.1 on average) were 15% off, and 95% had the right sign. So rev-vdW-DF2 missed our pass mark (0.5 eV and 15%). For 3 that burn two precursors' ligands, the mean absolute error was 5.53 eV (8.9% of the mean size) in rev-vdW-DF2, 4.46 (7.1%) in r²SCAN+rVV10, 5.67 (9.1%) in optB88-vdW and 4.88 (7.8%) in RPBE. So rev-vdW-DF2 missed our pass mark (the same).", "Against 15 barriers of small molecules on Ru, Rh, Ir and NiAl, derived from measurements (three are those of functionals that match molecular beams, one of them RPBE), the mean absolute error was 0.41 eV (46% of the mean size) in rev-vdW-DF2, 0.50 (55%) in r²SCAN+rVV10, 0.35 (39%) in optB88-vdW and 0.16 (18%) in RPBE. On average rev-vdW-DF2 put the 7 from the gas 0.56 eV (77%) too low, the 5 splittings on the surface 0.29 eV (31%) too low and the 3 recombinations 0.28 eV (22%) too high. In rev-vdW-DF2, 29 differences between them of over 0.2 eV (0.87 on average) were 58% off, and 86% had the right sign. So rev-vdW-DF2 missed our pass mark (0.2 eV and 25%, with differences under 50% off and 85% right in sign). RPBE met it. Trends between faces are barely tested. No measured case had a halogen, a precursor or a large ligand, or was on Mo or a silicide.", "Against 9 binding energies of H, O and small molecules on Ru, Rh and Ir, derived from measurements, the mean absolute error was 0.33 eV (29% of the mean size) in rev-vdW-DF2, 0.49 (43%) in r²SCAN+rVV10, 0.33 (29%) in optB88-vdW and 0.29 (25%) in RPBE. In rev-vdW-DF2, all of them were too strong. RPBE's error is mostly that of NH₃ and two alkanes, which it binds too weakly or not at all. In rev-vdW-DF2, 7 differences between them of over 0.2 eV (0.61 on average) were 25% off, and 100% had the right sign. So rev-vdW-DF2 missed our pass mark (0.2 eV and 25%, with differences under 50% off and 85% right in sign). Trends between faces are barely tested. No measured case had a halogen, a precursor or a large ligand, or was on Mo or a compound."], "this_network": {"fragments": 84, "steps": {"with a saddle": 104, "with no saddle on their lowest proposed path": 2, "with an estimated top": 4}, "layers": 13}, "how_steps_are_given": "Each functional's list is the reaction energy and the barrier (electronic, in eV), and log10 of the rate constant per second at 200, 300 and 400 °C. All are for the bare face, and count from reactants that lie apart, so crowding changes them. A rate is the constant times each reactant's coverage, and a landing's is for one site at its dose's pressure. The bonds and the prefactor are rev-vdW-DF2's, and the prefactor goes with the electronic barrier at 300 °C. The lists of fastest steps rank only scissions, chosen transfers and desorption, and not additions or most other reverse steps, which may be faster.", "cycle": {"simulation": "rev-vdW-DF2's at 400 °C", "outcome": "self-limited growth", "its last cycle's balance for each Ir atom, to two figures, without traces but with side reactions, which an endless supply of gas can make huge": "Ir(EtCp)(cod)(g) + 28 NH3(g) → Ir(s) + 15 HCN(g) + 45 H2(g) + 6.5 N2(g)", "route": "One closed route along that cycle's net flows, for one unit of Ir. Others run beside it, so its net reaction needn't be the balance.", "net": {"reaction": "Ir(EtCp)(cod)(g) + 15 NH3(g) → Ir(s) + 15 HCN(g) + 51/2 H2(g)", "electronic energy, and free energy at 200, 300 and 400 °C with each gas at 1 bar, in eV": {"rev-vdW-DF2": [32.77, 10.9, 7.57, 4.18], "r²SCAN+rVV10": [36.51, 14.64, 11.31, 7.92], "optB88-vdW": [31.08, 9.21, 5.89, 2.49], "RPBE": [30.33, 8.46, 5.14, 1.74]}, "agreement": "The functionals agree on the sign at 300 °C, where they differ by up to 6.17 eV, or 83% of its mean size.", "by_other_methods": {"about": "Enthalpy at 298 K, partly from measurement. The gases and the solid's free atoms are in each method, in Gaussians, with rev-vdW-DF2's vibrations. The atoms condense by their elements' measured enthalpies of sublimation (CRC Handbook, 2000), and a compound forms from its elements in rev-vdW-DF2. It has no spin–orbit coupling, whose lowering of a heavy atom would put deposition further downhill. No rate or simulation uses it. Against the tabulated enthalpies of 12 reductions of gaseous halides and oxides by H₂, the mean absolute error was 0.46 eV (20% of the mean size) in ωB97M-V, 0.55 (23%) in ωB97M(2) and 0.35 (15%) in CCSD(T). So ωB97M-V missed our pass mark (0.5 eV and 15%). On the 26 reactions by which the slabs' methods were checked, the mean absolute error was 0.72 eV (21% of the mean size) in ωB97M-V, 0.85 (25%) in ωB97M(2) and 0.32 (9.4%) in CCSD(T). On the 3 that burn ligands, the mean absolute error was 1.68 eV (2.7% of the mean size) in ωB97M-V, 1.68 (2.7%) in ωB97M(2) and 0.32 (2.1%) in CCSD(T) (on the 1 that gave a value). No scored case had Rh or Ir.", "enthalpy_at_25_°C_eV": {"CCSD(T)": 26.19, "ωB97M-V": 28.14, "ωB97M(2)": 27.64}}}, "doses": [{"dose": "Ir(EtCp)(cod)", "sum": "Ir(EtCp)(cod)(g) → Ir(s) + CCHCHC(C)CHC* + 2 CCHCHC* + 7 H2(g)", "steps": [{"step": "Ir(EtCp)(cod)(g) → Ir(EtCp)(cod)*", "rev-vdW-DF2": [-1.34, 0.0, 3.6, 3.6, 3.5], "r²SCAN+rVV10": [-1.66, 0.0, 3.6, 3.6, 3.5], "optB88-vdW": [-1.46, 0.0, 3.6, 3.6, 3.5], "RPBE": [0.24, 0.24, -4.7, -4.1, -3.6]}, {"step": "Ir(EtCp)(cod)* → Ir(cyclo[CCH2CH2CHCHCH2CH2CH])(EtCp)* + H*", "rev-vdW-DF2": [-2.6, 0.51, 9.6, 10.2, 10.7], "r²SCAN+rVV10": [-3.0, 0.4, 10.8, 11.1, 11.4], "optB88-vdW": [-2.39, 0.58, 8.9, 9.6, 10.2], "RPBE": [-0.9, 1.08, 3.6, 5.2, 6.4], "bonds_at_the_saddle": "C–H 1.68 Å", "log10_prefactor": 14.7}, {"step": "Ir(cyclo[CCH2CH2CHCHCH2CH2CH])(EtCp)* → Ir(EtCp)* + cyclo[CCH2CH2CHCHCH2CH2CH]*", "note": "Its lowest proposed path had no saddle. Any further barrier is the height of a pose on that path over the lowest one.", "rev-vdW-DF2": [0.03, 1.37, 0.2, 2.8, 4.6], "r²SCAN+rVV10": [0.0, 1.45, -0.6, 2.0, 4.0], "optB88-vdW": [0.03, 1.33, 0.7, 3.1, 4.9], "RPBE": [-0.43, 1.27, 1.3, 3.6, 5.3], "log10_prefactor": 14.8}, {"step": "cyclo[CCH2CH2CHCHCH2CH2CH]* → cyclo[CCH2CH2CHCCH2CH2CH]* + H*", "rev-vdW-DF2": [-0.47, 0.14, 12.6, 12.7, 12.7], "r²SCAN+rVV10": [-0.57, 0.07, 13.0, 13.1, 13.1], "optB88-vdW": [-0.37, 0.25, 11.4, 11.7, 11.8], "RPBE": [-0.28, 0.3, 10.9, 11.2, 11.5], "bonds_at_the_saddle": "C–H 1.40 Å", "log10_prefactor": 13.9}, {"step": "cyclo[CCH2CH2CHCCH2CH2CH]* → cyclo[CCH2CH2CHCCHCH2CH]* + H*", "rev-vdW-DF2": [-0.38, 0.32, 10.5, 11.0, 11.3], "r²SCAN+rVV10": [-0.43, 0.3, 10.7, 11.1, 11.4], "optB88-vdW": [-0.33, 0.41, 9.6, 10.2, 10.7], "RPBE": [-0.3, 0.4, 9.7, 10.3, 10.7], "bonds_at_the_saddle": "C–H 1.51 Å", "log10_prefactor": 13.8}, {"step": "cyclo[CCH2CH2CHCCHCH2CH]* → cyclo[CCCH2CH2CCHCH2CH]* + H*", "rev-vdW-DF2": [-0.29, 0.32, 10.6, 11.1, 11.4], "r²SCAN+rVV10": [-0.42, 0.21, 11.7, 12.0, 12.2], "optB88-vdW": [-0.24, 0.41, 9.7, 10.3, 10.8], "RPBE": [-0.27, 0.36, 10.2, 10.8, 11.2], "bonds_at_the_saddle": "C–H 1.46 Å", "log10_prefactor": 13.9}, {"step": "Ir(EtCp)* → Ir(cyclo[C(CHCH3)CHCHCHCH])* + H*", "rev-vdW-DF2": [0.16, 0.78, 5.8, 7.0, 7.9], "r²SCAN+rVV10": [0.04, 0.83, 5.3, 6.6, 7.5], "optB88-vdW": [0.23, 0.81, 5.5, 6.8, 7.7], "RPBE": [0.61, 0.95, 4.0, 5.5, 6.6], "bonds_at_the_saddle": "C–H 1.87 Å", "log10_prefactor": 13.9}, {"step": "cyclo[CCCH2CH2CCHCH2CH]* → cyclo[CCCH2CH2CCCH2CH]* + H*", "rev-vdW-DF2": [-0.07, 0.69, 6.9, 8.0, 8.8], "r²SCAN+rVV10": [-0.18, 0.62, 7.6, 8.6, 9.3], "optB88-vdW": [-0.02, 0.77, 6.0, 7.3, 8.2], "RPBE": [-0.04, 0.74, 6.3, 7.5, 8.4], "bonds_at_the_saddle": "C–H 1.39 Å", "log10_prefactor": 14.0}, {"step": "Ir(cyclo[C(CHCH3)CHCHCHCH])* → Ir* + cyclo[C(CHCH3)CHCHCHCH]*", "rev-vdW-DF2": [-0.03, 0.7, 2.7, 4.2], "r²SCAN+rVV10": [-0.05, 1.29, -0.6, 1.7, 3.3], "optB88-vdW": [0.04, 0.7, 2.7, 4.2], "RPBE": [0.49, 1.71, -5.0, -2.0, 0.2], "bonds_at_the_saddle": "Ir–C 2.68 Å", "log10_prefactor": 13.0}, {"step": "cyclo[CCCH2CH2CCCH2CH]* → CCH2CH2CCCH2CHC*", "rev-vdW-DF2": [-0.8, 1.03, 2.8, 4.6, 5.9], "r²SCAN+rVV10": [-0.93, 1.01, 2.9, 4.7, 6.0], "optB88-vdW": [-0.78, 1.07, 2.3, 4.3, 5.6], "RPBE": [-0.93, 1.03, 2.8, 4.6, 5.9], "bonds_at_the_saddle": "C–C 1.93 Å", "log10_prefactor": 13.6}, {"step": "CCH2CH2CCCH2CHC* → CCH2CH2CCCHCHC* + H*", "rev-vdW-DF2": [0.07, 1.09, 3.6, 5.4, 6.6], "r²SCAN+rVV10": [0.11, 1.2, 2.4, 4.3, 5.7], "optB88-vdW": [0.02, 1.11, 3.4, 5.1, 6.4], "RPBE": [0.02, 1.12, 3.2, 5.0, 6.3], "bonds_at_the_saddle": "C–H 1.46 Å", "log10_prefactor": 14.9}, {"step": "cyclo[C(CHCH3)CHCHCHCH]* → cyclo[C(CHCH2)CHCHCHCH]* + H*", "rev-vdW-DF2": [-0.11, 0.69, 6.5, 7.6, 8.4], "r²SCAN+rVV10": [-0.17, 0.67, 6.8, 7.9, 8.6], "optB88-vdW": [-0.03, 0.81, 5.4, 6.7, 7.6], "RPBE": [0.09, 0.87, 4.6, 6.1, 7.1], "bonds_at_the_saddle": "C–H 1.48 Å", "log10_prefactor": 13.7}, {"step": "cyclo[C(CHCH2)CHCHCHCH]* → cyclo[C(CHCH)CHCHCHCH]* + H*", "rev-vdW-DF2": [0.07, 0.71, 6.8, 8.0, 8.8], "r²SCAN+rVV10": [-0.05, 0.63, 7.7, 8.7, 9.4], "optB88-vdW": [0.15, 0.82, 5.6, 7.0, 7.9], "RPBE": [0.12, 0.77, 6.1, 7.4, 8.3], "bonds_at_the_saddle": "C–H 1.47 Å", "log10_prefactor": 14.2}, {"step": "CCH2CH2CCCHCHC* → CCH2CH2C* + CCHCHC*", "rev-vdW-DF2": [-0.35, 1.54, -2.4, 0.3, 2.3], "r²SCAN+rVV10": [-0.51, 1.61, -3.2, -0.3, 1.7], "optB88-vdW": [-0.17, 1.6, -3.1, -0.3, 1.8], "RPBE": [-0.23, 1.59, -3.0, -0.1, 1.9], "bonds_at_the_saddle": "C–C 1.94 Å", "log10_prefactor": 13.9}, {"step": "cyclo[C(CHCH)CHCHCHCH]* → cyclo[C(CHC)CHCHCHCH]* + H*", "rev-vdW-DF2": [0.06, 0.56, 8.6, 9.4, 10.0], "r²SCAN+rVV10": [0.03, 0.53, 8.9, 9.7, 10.3], "optB88-vdW": [0.1, 0.62, 8.0, 8.9, 9.6], "RPBE": [0.09, 0.58, 8.3, 9.2, 9.8], "bonds_at_the_saddle": "C–H 1.54 Å", "log10_prefactor": 14.3}, {"step": "cyclo[C(CHC)CHCHCHCH]* → cyclo[C(CHC)CCHCHCH]* + H*", "rev-vdW-DF2": [0.53, 1.11, 2.8, 4.6, 5.9], "r²SCAN+rVV10": [0.48, 1.11, 2.7, 4.6, 5.9], "optB88-vdW": [0.61, 1.22, 1.5, 3.6, 5.0], "RPBE": [0.58, 1.19, 1.9, 3.9, 5.3], "bonds_at_the_saddle": "C–H 1.56 Å", "log10_prefactor": 14.3}, {"step": "cyclo[C(CHC)CCHCHCH]* → cyclo[C(CHC)CCCHCH]* + H*", "rev-vdW-DF2": [0.47, 1.09, 3.6, 5.5, 6.9], "r²SCAN+rVV10": [0.55, 1.16, 3.0, 5.0, 6.4], "optB88-vdW": [0.32, 1.01, 4.5, 6.3, 7.5], "RPBE": [0.08, 0.84, 6.3, 7.8, 8.8], "bonds_at_the_saddle": "C–H 1.49 Å", "log10_prefactor": 15.2}, {"step": "cyclo[C(CHC)CCCHCH]* → CCHCHC(C)CHC*", "note": "Its top is the highest of several saddles.", "rev-vdW-DF2": [-0.96, 0.18, 11.5, 11.8, 12.0], "r²SCAN+rVV10": [-1.16, 0.16, 11.7, 11.9, 12.1], "optB88-vdW": [-0.8, 0.26, 10.6, 11.0, 11.3], "RPBE": [-0.69, 0.26, 10.6, 11.0, 11.3], "bonds_at_the_saddle": "C–C 1.81 Å", "log10_prefactor": 13.3}, {"step": "CCH2CH2C* → CCH2CHC* + H*", "rev-vdW-DF2": [0.28, 0.99, 3.7, 5.4, 6.5], "r²SCAN+rVV10": [0.16, 0.93, 4.4, 5.9, 6.9], "optB88-vdW": [0.35, 1.08, 2.8, 4.6, 5.9], "RPBE": [0.43, 1.15, 2.1, 4.0, 5.3], "bonds_at_the_saddle": "C–H 1.63 Å", "log10_prefactor": 14.1}, {"step": "CCH2CHC* → CCHCHC* + H*", "rev-vdW-DF2": [-0.14, 0.8, 5.8, 7.1, 8.0], "r²SCAN+rVV10": [-0.23, 0.75, 6.4, 7.6, 8.4], "optB88-vdW": [-0.08, 0.9, 4.8, 6.2, 7.3], "RPBE": [-0.02, 0.93, 4.5, 6.0, 7.0], "bonds_at_the_saddle": "C–H 1.47 Å", "log10_prefactor": 14.1}, {"step": "2 H* → H2*", "times": "7", "rev-vdW-DF2": [0.96, 1.01, 4.0, 6.0, 7.3], "r²SCAN+rVV10": [1.18, 1.19, 2.2, 4.4, 6.0], "optB88-vdW": [0.88, 0.95, 4.7, 6.5, 7.8], "RPBE": [0.77, 0.93, 4.9, 6.7, 7.9], "bonds_at_the_saddle": "H–H 0.76 Å", "log10_prefactor": 14.9}, {"step": "H2* → H2(g)", "times": "7", "rev-vdW-DF2": [0.05, 0.05, 11.1, 11.0, 11.0], "r²SCAN+rVV10": [0.06, 0.06, 11.0, 10.9, 10.9], "optB88-vdW": [0.06, 0.06, 11.0, 10.9, 10.9], "RPBE": [-0.02, 0.0, 11.8, 11.6, 11.5], "log10_prefactor": 11.4}, {"step": "Ir* → Ir(s)", "reaction_energy_eV": {"rev-vdW-DF2": -1.83, "r²SCAN+rVV10": -1.93, "optB88-vdW": -1.73, "RPBE": -1.72}}]}, {"dose": "NH3", "sum": "CCHCHC(C)CHC* + 2 CCHCHC* + 15 NH3(g) → 15 HCN(g) + 37/2 H2(g)", "steps": [{"step": "CCHCHC(C)CHC* → CCHCHCCHC* + C*", "rev-vdW-DF2": [0.07, 1.46, -2.2, 0.4, 2.3], "r²SCAN+rVV10": [-0.01, 1.42, -1.8, 0.8, 2.6], "optB88-vdW": [0.04, 1.51, -2.7, 0.1, 2.0], "RPBE": [0.05, 1.61, -3.8, -0.9, 1.2], "bonds_at_the_saddle": "C–C 2.71 Å", "log10_prefactor": 13.3}, {"step": "CCHCHCCHC* → CHCCHCHC* + C*", "rev-vdW-DF2": [0.17, 1.29, -0.2, 2.1, 3.8], "r²SCAN+rVV10": [0.1, 1.31, -0.5, 1.9, 3.6], "optB88-vdW": [0.2, 1.27, -0.1, 2.2, 3.9], "RPBE": [0.21, 1.31, -0.4, 1.9, 3.6], "bonds_at_the_saddle": "C–C 2.23 Å", "log10_prefactor": 13.4}, {"step": "CHCCHCHC* → CCHCHC* + CH*", "note": "Its lowest proposed path had no saddle. Any further barrier is the height of a pose on that path over the lowest one.", "rev-vdW-DF2": [-0.46, 3.3, 4.9, 6.1], "r²SCAN+rVV10": [-0.66, 0.95, 3.2, 4.9, 6.1], "optB88-vdW": [-0.28, 0.99, 2.8, 4.5, 5.8], "RPBE": [-0.27, 0.98, 2.9, 4.6, 5.8], "log10_prefactor": 13.2}, {"step": "CCHCHC* → CHCHC* + C*", "times": "3", "rev-vdW-DF2": [0.53, 1.65, -3.9, -0.9, 1.2], "r²SCAN+rVV10": [0.42, 1.69, -4.3, -1.3, 0.9], "optB88-vdW": [0.54, 1.65, -4.0, -0.9, 1.2], "RPBE": [0.57, 1.69, -4.3, -1.2, 0.9], "bonds_at_the_saddle": "C–C 2.13 Å", "log10_prefactor": 13.6}, {"step": "CHCHC* → CHC* + CH*", "times": "3", "rev-vdW-DF2": [0.0, 1.27, 0.6, 2.9, 4.5], "r²SCAN+rVV10": [-0.08, 1.32, 0.2, 2.5, 4.1], "optB88-vdW": [0.05, 1.3, 0.4, 2.7, 4.3], "RPBE": [0.01, 1.29, 0.5, 2.8, 4.4], "bonds_at_the_saddle": "C–C 2.00 Å", "log10_prefactor": 14.1}, {"step": "NH3(g) → NH3*", "times": "15", "rev-vdW-DF2": [-1.3, 0.0, 5.3, 5.2, 5.2], "r²SCAN+rVV10": [-1.48, 0.0, 5.3, 5.2, 5.2], "optB88-vdW": [-1.28, 0.0, 5.3, 5.2, 5.2], "RPBE": [-0.74, 0.0, 5.3, 5.2, 5.2]}, {"step": "CHC* → CH* + C*", "times": "3", "rev-vdW-DF2": [-0.72, 0.72, 5.1, 6.4, 7.3], "r²SCAN+rVV10": [-0.79, 0.73, 5.1, 6.4, 7.3], "optB88-vdW": [-0.68, 0.74, 5.0, 6.3, 7.2], "RPBE": [-0.65, 0.76, 4.8, 6.1, 7.1], "bonds_at_the_saddle": "C–C 2.29 Å", "log10_prefactor": 12.8}, {"step": "NH3* → NH2* + H*", "times": "15", "rev-vdW-DF2": [0.3, 1.32, 0.7, 2.7, 4.2], "r²SCAN+rVV10": [0.25, 1.41, -0.3, 2.0, 3.6], "optB88-vdW": [0.33, 1.33, 0.5, 2.6, 4.1], "RPBE": [0.44, 1.38, 0.0, 2.2, 3.8], "bonds_at_the_saddle": "N–H 1.66 Å", "log10_prefactor": 14.3}, {"step": "NH2* → NH* + H*", "times": "15", "rev-vdW-DF2": [-0.21, 1.04, 3.8, 5.5, 6.6], "r²SCAN+rVV10": [-0.25, 1.05, 3.7, 5.4, 6.6], "optB88-vdW": [-0.19, 1.1, 3.2, 5.0, 6.2], "RPBE": [-0.15, 1.13, 2.9, 4.7, 6.0], "bonds_at_the_saddle": "N–H 1.36 Å", "log10_prefactor": 14.6}, {"step": "CH* → C* + H*", "times": "7", "rev-vdW-DF2": [0.47, 1.1, 2.6, 4.5, 5.8], "r²SCAN+rVV10": [0.37, 1.05, 3.2, 4.9, 6.2], "optB88-vdW": [0.5, 1.9, 3.9, 5.3], "RPBE": [0.54, 1.9, 3.9, 5.3], "bonds_at_the_saddle": "C–H 1.53 Å", "log10_prefactor": 14.2}, {"step": "NH* → H* + N*", "times": "15", "rev-vdW-DF2": [0.21, 1.19, 2.1, 4.1, 5.5], "r²SCAN+rVV10": [0.14, 1.21, 2.0, 4.0, 5.4], "optB88-vdW": [0.23, 1.24, 1.6, 3.7, 5.1], "RPBE": [0.23, 1.2, 2.1, 4.1, 5.5], "bonds_at_the_saddle": "N–H 1.41 Å", "log10_prefactor": 14.6}, {"step": "C* + N* → CN*", "times": "15", "rev-vdW-DF2": [0.52, 2.03, -7.8, -4.0, -1.4], "r²SCAN+rVV10": [0.6, 2.18, -9.3, -5.3, -2.5], "optB88-vdW": [0.37, 2.03, -7.7, -4.0, -1.4], "RPBE": [0.28, 1.96, -7.0, -3.4, -0.8], "bonds_at_the_saddle": "C–N 1.79 Å", "log10_prefactor": 13.8}, {"step": "CN* + H* → HCN*", "times": "15", "rev-vdW-DF2": [-0.1, 0.95, 2.7, 4.4, 5.6], "r²SCAN+rVV10": [0.01, 1.07, 1.4, 3.3, 4.7], "optB88-vdW": [-0.05, 1.04, 1.8, 3.6, 4.9], "RPBE": [-0.02, 1.02, 2.0, 3.8, 5.1], "bonds_at_the_saddle": "C–H 1.32 Å", "log10_prefactor": 12.8}, {"step": "HCN* → HCN(g)", "times": "15", "rev-vdW-DF2": [1.42, 1.42, 2.4, 5.0, 6.7], "r²SCAN+rVV10": [1.67, 1.67, -0.2, 2.8, 4.9], "optB88-vdW": [1.27, 1.27, 3.9, 6.2, 7.8], "RPBE": [0.67, 0.67, 10.3, 11.5, 12.3], "log10_prefactor": 17.4}, {"step": "2 H* → H2*", "times": "37/2", "values": "as above"}, {"step": "H2* → H2(g)", "times": "37/2", "values": "as above"}]}]}, "competing_reactions": {"fastest_steps_of_each_reactant_and_ligand": {"Ir(EtCp)(cod)*": [{"step": "Ir(EtCp)(cod)* → Ir(cyclo[CCH2CH2CHCHCH2CH2CH])(EtCp)* + H*", "values": "as above"}, {"step": "Ir(EtCp)(cod)* → Ir(cyclo[C(CHCH3)CHCHCHCH])(cod)* + H*", "rev-vdW-DF2": [-2.92, 0.54, 8.8, 9.5, 9.9], "r²SCAN+rVV10": [-3.35, 0.43, 10.0, 10.4, 10.8], "optB88-vdW": [-2.7, 0.67, 7.4, 8.3, 9.0], "RPBE": [-1.21, 1.11, 2.7, 4.4, 5.7], "bonds_at_the_saddle": "C–H 1.53 Å", "log10_prefactor": 14.2}, {"step": "Ir(EtCp)(cod)* → Ir(EtCp)(cod)(g)", "rev-vdW-DF2": [1.34, 1.34, 4.5, 6.8, 8.4], "r²SCAN+rVV10": [1.66, 1.66, 1.1, 4.0, 6.0], "optB88-vdW": [1.46, 1.46, 3.2, 5.7, 7.5], "RPBE": [-0.24, 0.0, 13.0, 13.1, 13.1], "log10_prefactor": 18.6}], "NH3*": [{"step": "NH3* → NH3(g)", "rev-vdW-DF2": [1.3, 1.3, 2.8, 4.9, 6.5], "r²SCAN+rVV10": [1.48, 1.48, 0.9, 3.4, 5.2], "optB88-vdW": [1.28, 1.28, 3.1, 5.2, 6.7], "RPBE": [0.74, 0.74, 8.8, 9.9, 10.7], "log10_prefactor": 16.4}, {"step": "NH3* + NH* → 2 NH2*", "rev-vdW-DF2": [0.52, 1.02, 2.5, 4.2, 5.4], "r²SCAN+rVV10": [0.5, 1.08, 2.0, 3.7, 5.0], "optB88-vdW": [0.53, 1.02, 2.5, 4.2, 5.4], "RPBE": [0.59, 1.04, 2.4, 4.1, 5.3], "bonds_at_the_saddle": "N–H 1.23 Å, H–N 1.35 Å", "log10_prefactor": 13.2}, {"step": "NH3* + N* → NH2* + NH*", "rev-vdW-DF2": [0.1, 1.1, 3.0, 4.4], "r²SCAN+rVV10": [0.11, 1.29, -0.1, 2.0, 3.5], "optB88-vdW": [0.1, 1.14, 1.4, 3.2, 4.6], "RPBE": [0.21, 1.19, 0.9, 2.8, 4.2], "bonds_at_the_saddle": "N–H 1.16 Å, N–H 1.60 Å", "log10_prefactor": 13.3}, {"step": "NH3* → NH2* + H*", "values": "as above"}], "(EtCp)*": [{"step": "(EtCp)* → cyclo[C(CHCH3)CHCHCHCH]* + H*", "rev-vdW-DF2": [-0.56, 0.42, 9.7, 10.3, 10.8], "r²SCAN+rVV10": [-0.69, 0.35, 10.5, 10.9, 11.3], "optB88-vdW": [-0.5, 0.51, 8.7, 9.5, 10.0], "RPBE": [-0.36, 0.56, 8.2, 9.0, 9.7], "bonds_at_the_saddle": "C–H 1.39 Å", "log10_prefactor": 14.0}], "cod*": [{"step": "cod* → cyclo[CCH2CH2CHCHCH2CH2CH]* + H*", "rev-vdW-DF2": [-0.43, 0.13, 12.6, 12.6, 12.6], "r²SCAN+rVV10": [-0.46, 0.09, 13.0, 12.9, 12.9], "optB88-vdW": [-0.35, 0.25, 11.3, 11.5, 11.7], "RPBE": [-0.35, 0.22, 11.5, 11.8, 11.9], "bonds_at_the_saddle": "C–H 1.46 Å", "log10_prefactor": 13.7}, {"step": "cod* → cod(g)", "rev-vdW-DF2": [2.07, 2.07, -2.9, 0.9, 3.6], "r²SCAN+rVV10": [2.54, 2.54, -7.9, -3.2, 0.1], "optB88-vdW": [1.95, 1.95, -1.6, 2.0, 4.5], "RPBE": [-0.05, 0.0, 13.0, 13.1, 13.1], "log10_prefactor": 19.2}]}, "the_precursor_alone": {"about": "One dose and purge of the precursor on the clean face at 400 °C, in rev-vdW-DF2's simulation.", "gases_given_off_less_taken_up_per_nm2": {"H2(g)": 8.6, "Ir(EtCp)(cod)(g)": -1.3}, "left_on_each_nm2": {"CCHCHC*": 2.1, "CCHCHCCHC*": 1.3, "CCHCHC(C)CHC*": 0.38}, "one_of_its_routes": "Ir(EtCp)(cod)(g) → Ir(s) + CCHCHC(C)CHC* + 2 CCHCHC* + 7 H2(g)", "steps": [{"step": "Ir(EtCp)(cod)(g) → Ir(EtCp)(cod)*", "values": "as above"}, {"step": "Ir(EtCp)(cod)* → Ir(cyclo[CCH2CH2CHCHCH2CH2CH])(EtCp)* + H*", "values": "as above"}, {"step": "Ir(cyclo[CCH2CH2CHCHCH2CH2CH])(EtCp)* → Ir(EtCp)* + cyclo[CCH2CH2CHCHCH2CH2CH]*", "values": "as above"}, {"step": "cyclo[CCH2CH2CHCHCH2CH2CH]* → cyclo[CCH2CH2CHCCH2CH2CH]* + H*", "values": "as above"}, {"step": "cyclo[CCH2CH2CHCCH2CH2CH]* → cyclo[CCH2CH2CHCCHCH2CH]* + H*", "values": "as above"}, {"step": "cyclo[CCH2CH2CHCCHCH2CH]* → cyclo[CCCH2CH2CCHCH2CH]* + H*", "values": "as above"}, {"step": "Ir(EtCp)* → Ir(cyclo[C(CHCH3)CHCHCHCH])* + H*", "values": "as above"}, {"step": "cyclo[CCCH2CH2CCHCH2CH]* → cyclo[CCCH2CH2CCCH2CH]* + H*", "values": "as above"}, {"step": "Ir(cyclo[C(CHCH3)CHCHCHCH])* → Ir* + cyclo[C(CHCH3)CHCHCHCH]*", "values": "as above"}, {"step": "cyclo[CCCH2CH2CCCH2CH]* → CCH2CH2CCCH2CHC*", "values": "as above"}, {"step": "CCH2CH2CCCH2CHC* → CCH2CH2CCCHCHC* + H*", "values": "as above"}, {"step": "cyclo[C(CHCH3)CHCHCHCH]* → cyclo[C(CHCH2)CHCHCHCH]* + H*", "values": "as above"}, {"step": "cyclo[C(CHCH2)CHCHCHCH]* → cyclo[C(CHCH)CHCHCHCH]* + H*", "values": "as above"}, {"step": "CCH2CH2CCCHCHC* → CCH2CH2C* + CCHCHC*", "values": "as above"}, {"step": "cyclo[C(CHCH)CHCHCHCH]* → cyclo[C(CHC)CHCHCHCH]* + H*", "values": "as above"}, {"step": "cyclo[C(CHC)CHCHCHCH]* → cyclo[C(CHC)CCHCHCH]* + H*", "values": "as above"}, {"step": "cyclo[C(CHC)CCHCHCH]* → cyclo[C(CHC)CCCHCH]* + H*", "values": "as above"}, {"step": "cyclo[C(CHC)CCCHCH]* → CCHCHC(C)CHC*", "values": "as above"}, {"step": "CCH2CH2C* → CCH2CHC* + H*", "values": "as above"}, {"step": "CCH2CHC* → CCHCHC* + H*", "values": "as above"}, {"step": "2 H* → H2*", "times": "7", "values": "as above"}, {"step": "H2* → H2(g)", "times": "7", "values": "as above"}, {"step": "Ir* → Ir(s)", "values": "as above"}]}, "by_thermodynamics": {"about": "Each reactant's most favourable overall reaction by itself or with the film, whatever its rate, among the calculated solids and this network's gases, by rev-vdW-DF2's free energy at 300 °C.", "Ir(EtCp)(cod)": {"reaction": "Ir(EtCp)(cod)(g) → Ir(s) + 39/4 C(s) + 21/4 CH4(g)", "electronic energy, and free energy at 200, 300 and 400 °C with each gas at 1 bar, in eV": {"rev-vdW-DF2": [-5.79, -8.85, -9.42, -9.96], "r²SCAN+rVV10": [-5.97, -9.03, -9.59, -10.14], "optB88-vdW": [-5.98, -9.04, -9.61, -10.15], "RPBE": [-5.19, -8.25, -8.82, -9.37]}, "agreement": "The functionals agree on the sign at 300 °C, where they differ by up to 0.79 eV, or 8% of its mean size."}, "NH3": {"reaction": "NH3(g) → 3/2 H2(g) + 1/2 N2(g)", "electronic energy, and free energy at 200, 300 and 400 °C with each gas at 1 bar, in eV": {"rev-vdW-DF2": [0.84, -0.01, -0.12, -0.24], "r²SCAN+rVV10": [0.99, 0.14, 0.03, -0.09], "optB88-vdW": [0.77, -0.08, -0.19, -0.31], "RPBE": [0.8, -0.05, -0.16, -0.28]}, "agreement": "The functionals disagree on the sign at 300 °C, where they differ by up to 0.22 eV, or 176% of its mean size."}}, "decomposition_in_the_gas": {"method": "Single points in Gaussian bases in our DFT code, on PBE0-D3(BJ) structures, for the single steps that a search with the learned potential OrbMol-v2 found likeliest. Saddles have transition-state theory's rates, and bonds that break without one a ceiling, from rejoining at every collision. The rates are for 10 Pa of the vapour in 100 Pa of N2, and are forward ones alone, so less is lost where the products rejoin. Surfaces, chains and routes of several steps aren't counted, and can be far faster. Against 5 measured rates of silanes' and aluminium alkyls' eliminations at high pressure, the rates were off by a mean factor of 18.1 in ωB97M-V, 19.8 in PBE0-D3(BJ) and 86.0 in r²SCAN-D4. As free-energy barriers, in ωB97M-V, 8 differences between them of over 0.2 eV (0.68 on average) were 29% off, and 100% had the right sign. So ωB97M-V missed our pass mark (tenfold, with differences under 50% off and 85% right in sign). No transition metal's rate was checked, nor the slowing at low pressure. These rates aren't in the simulation.", "Ir(EtCp)(cod)": {"fastest_at_400_°C": "Ir(EtCp)(cod) → Ir(cyclo[C(CH2)CHCHCHCH])(cod) + CH3", "doubts": ["A cyclic diene can pass its hydrogens to the metal and on to another ligand, or lose them as H2, in several steps, which the total lacks."], "log10 of a ceiling on the calculated channels' forward rate per second at 200, 300 and 400 °C": {"ωB97M-V": [-18.6, -12.0, -7.3], "PBE0-D3(BJ)": [-16.9, -10.6, -6.1], "r²SCAN-D4": [-13.4, -7.7, -3.7], "ωB97M(2)": [-18.9, -12.2, -7.5]}}, "NH3": {"fastest_at_400_°C": "NH3 → NH2 + H", "log10 of a ceiling on the calculated channels' forward rate per second at 200, 300 and 400 °C": {"ωB97M-V": [-38.2, -29.6, -23.6], "PBE0-D3(BJ)": [-36.8, -28.6, -22.7], "r²SCAN-D4": [-36.3, -28.1, -22.3], "ωB97M(2)": [-38.4, -29.8, -23.8], "CCSD(T)": [-37.9, -29.4, -23.5]}}}}, "simulated_growth": {"about": "Simulated every 25 °C. Growth is the metal's atoms a nm² in the last cycle, and counts from 0.15. It's unlimited, as in chemical vapour deposition, if it's over 30 or if a dose of the precursor by itself still deposits over a quarter as much after 200 to 1,900 s of it, on the shared steps, which lack any traps or routes that this cycle's add. That deposit may then still be changing, by tenfold or more. What one reactant deposits otherwise is named at about that share, and etching is a net loss of the metal. Such rates assume an endless supply of gas. Self-limited growth needn't be saturated, since the cycle may clear the residues that stop a reactant by itself. A window is where growth is self-limited, the metal's share of the deposit is within 9 at.% of the film's, the precursor doesn't go on depositing with its residues, and no foreign solid is named. One is named only if it's favoured at the end of every dose (in unlimited growth, of the precursor's), among the elements and the incomplete set of compounds, nearly all binary, that were calculated. The face also has to hold over one atom a nm² of each of its foreign elements, even if only in whole ligands, so a solid may be favoured within a window too. Of several, the one that gains most for each of its atoms is named, though another may be more stable. Where the cycles swing, and no solid passes that test in all of them, one that passes it in over half of them is named. All four functionals put every checked deposition from a halide, a carbonyl or RuO4 too far uphill, by about half of its enthalpy's mean size, so a lack of growth, or etching, may be false even where they agree.", "doubt": "The precursor's carbon has no sink in the model's main runs, so any that stays shuts the face, and limits the growth by assumption. A lack of deposition by the precursor alone, or a window's upper end, is therefore no sign that it's stable. In the other limit, if its carbon can also become graphite with no barrier, which may be too easy, the precursor alone first goes on depositing at 350 °C in rev-vdW-DF2. Only bare C atoms and chains become graphite, so any other fragments can jam the face, and delay that by over 100 K. At 450 °C in r²SCAN+rVV10 the cycles don't settle, but swing, and their mean is given. Such swings need the model's uniform layer, and may not be real. Whether rev-vdW-DF2 has a window rests on which adsorbates are assumed to crowd each other.", "rev-vdW-DF2": {"outcomes": {"50 to 350 °C": "no growth of Ir, with solid C favoured", "375 to 650 °C": "self-limited growth"}, "°C": [100, 150, 200, 250, 300, 350, 400], "Ir in a cycle": [0, 0, 0, 0, 0, 0, 1.3], "Ir from the precursor alone, with no sink for its carbon": [0, 0, 0, 0, 0, 0, 0], "Ir from the precursor alone, if its residues can form solids, and its carbon graphite, with no barrier": [0, 0, 0, 0, 0, 0.86, 2.1], "where_the_layer_swings_from_cycle_to_cycle_so_that_the_last_ones'_mean_is_given": "375 °C", "C left in broken ligands by its first dose": [12, 14, 20, 20, 20, 20, 19], "at_350_°C_where_the_cycles_give_no_growth": {"left_on_each_nm2": {"N*": 5.1, "CCHCHCCHC*": 2.0, "CCHCHC*": 1.9, "CHCCHCHC*": 0.085}}}, "r²SCAN+rVV10": {"outcomes": {"50 °C": "no growth of Ir", "75 to 425 °C": "no growth of Ir, with solid C favoured", "450 to 650 °C": "self-limited growth"}, "°C": [100, 150, 200, 250, 300, 350, 400], "Ir in a cycle": [0, 0, 0, 0, 0, 0, 0], "Ir from the precursor alone, with no sink for its carbon": [0, 0.015, 0, 0, 0, 0, 0], "Ir from the precursor alone, if its residues can form solids, and its carbon graphite, with no barrier": [0, 0.015, 0, 0, 0, 0, 0], "where_the_layer_swings_from_cycle_to_cycle_so_that_the_last_ones'_mean_is_given": "450 °C", "C left in broken ligands by its first dose": [12, 12, 19, 21, 21, 21, 20], "at_400_°C_where_the_cycles_give_no_growth": {"left_on_each_nm2": {"N*": 5.2, "CCHCHCCHC*": 2.0, "CCHCHC*": 1.8, "CCH2CH2CCCHCHC*": 0.099}}}, "optB88-vdW": {"outcomes": {"50 to 425 °C": "no growth of Ir, with solid C favoured", "450 °C": "self-limited growth, with solid C favoured", "475 to 650 °C": "self-limited growth"}, "°C": [100, 150, 200, 250, 300, 350, 400], "Ir in a cycle": [0.0062, 0, 0, 0, 0, 0, 0], "Ir from the precursor alone, with no sink for its carbon": [0, 0, 0, 0, 0, 0, 0], "Ir from the precursor alone, if its residues can form solids, and its carbon graphite, with no barrier": [0, 0, 0, 0, 0, 1.4, 1.9], "where_the_layer_swings_from_cycle_to_cycle_so_that_the_last_ones'_mean_is_given": "425 to 450 °C", "C left in broken ligands by its first dose": [11, 15, 21, 21, 21, 21, 20], "at_400_°C_where_the_cycles_give_no_growth": {"left_on_each_nm2": {"N*": 4.2, "CCHCHCCHC*": 2.3, "CCHCHC*": 1.5, "CHCCHCHC*": 0.12}}}, "RPBE": {"outcomes": {"50 to 650 °C": "no growth of Ir"}, "°C": [100, 150, 200, 250, 300, 350, 400], "Ir in a cycle": [0, 0, 0, 0, 0, 0, 0], "Ir from the precursor alone, with no sink for its carbon": [0, 0, 0, 0, 0, 0, 0], "Ir from the precursor alone, if its residues can form solids, and its carbon graphite, with no barrier": [0, 0, 0, 0, 0, 0, 0], "C left in broken ligands by its first dose": [0, 0, 0, 0, 0, 0, 0], "at_400_°C_where_the_cycles_give_no_growth": {"left_on_each_nm2": {"N*": 3.9}}}, "rev-vdW-DF2, if every adsorbate crowds every other": {"50 to 75 °C": "no growth of Ir", "100 to 450 °C": "no growth of Ir, with solid C favoured", "475 °C": "self-limited growth, with solid C favoured", "500 to 650 °C": "self-limited growth"}}, "one_simulated_cycle": {"about": "Cycle 3 of rev-vdW-DF2's simulation at 400 °C, on each nm². Only the largest amounts are given.", "doses": [{"dose": "Ir(EtCp)(cod)", "gases_given_off_less_taken_up": {"H2(g)": 8.6, "Ir(EtCp)(cod)(g)": -1.3, "HCN(g)": 0.4, "N2(g)": 0.036}, "left_after_its_purge": {"N*": 3.9, "CCHCHC*": 2.3, "CCHCHCCHC*": 1.1, "CCHCHC(C)CHC*": 0.41}}, {"dose": "NH3", "gases_given_off_less_taken_up": {"H2(g)": 48, "NH3(g)": -36, "HCN(g)": 19, "N2(g)": 8.2}, "left_after_its_purge": {"N*": 4.4}}]}, "simulated_window_up_to_400_°C": {"rev-vdW-DF2": "375 to 400 °C", "r²SCAN+rVV10": "none", "optB88-vdW": "none", "RPBE": "none", "agreement": "The functionals disagree on whether there is one.", "rev-vdW-DF2, if every adsorbate crowds every other": "none", "what the precursor's own deposition leaves of each window if its carbon can also become graphite with no barrier": {"rev-vdW-DF2": "none"}, "caveat": "Within rev-vdW-DF2's window, a long dose of the precursor by itself favours solid C. It might go on decomposing on that solid, which the model can't show, so a real window may end far lower.", "solids_within_a_cycle": "At 400 °C rev-vdW-DF2 favours solid C after Ir(EtCp)(cod), by 0.69 eV an atom. The model keeps such atoms on top, for another dose to remove, so a real film may be less pure, or that solid."}}